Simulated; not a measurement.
{"formula": "BaCaNi2Si2", "space_group": "P4mm", "property": "one free layer's structure and bands, and the energy to peel it off the crystal", "method": {"name": "r²SCAN+rVV10", "program": "dft", "known_error": "In our tests its exfoliation energies lay within the wide scatter of measurements for three crystals and 35% under the one measurement for a fourth, and of gapless layers only graphene has been compared, whose work function it put 0.3 eV too low."}, "notes": ["The layer's values leave out spin–orbit coupling.", "The layer was relaxed with about 14 Å of vacuum between its images, keeping its symmetry, and wasn't tested for distortions or unstable vibrations. Its cell is converged to about 0.3% by its stress, with any steps made between relaxations in fixed cells.", "The space group and the ground state are the bulk crystal's, as are the sizes of the errors in the later notes, though their warnings about the method hold for the layer too."], "caution": "Some of these results are doubtful; see the notes after them.", "structure": {"free_layer": {"layer_group_in_its_standard_setting": "p4mm", "cell": {"a": 3.98, "b": 3.98, "gamma": 90.0}, "columns": ["element", "x", "y", "height_Å"], "atoms": [["Ba", 0.0, 0.0, 2.515], ["Ca", 0.5, 0.5, -2.515], ["Ni", 0.0, 0.5, -0.271], ["Ni", 0.5, 0.0, -0.271], ["Si", 0.0, 0.0, -1.41], ["Si", 0.5, 0.5, 0.838]], "relaxed_in": "r²SCAN+rVV10"}, "bulk_crystal": {"cell": {"a": 3.987, "c": 8.561}, "sites": [["Ba", "1a", 0, 0, 0], ["Ca", "1b", 0.5, 0.5, 0.3982], ["Ni", "2c", 0.5, 0, 0.6676], ["Si", "1a", 0, 0, 0.5367], ["Si", "1b", 0.5, 0.5, 0.7952]], "relaxed_in": "r²SCAN+rVV10", "starting_structure": "a calculated one from the Open Quantum Materials Database"}}, "values": {"exfoliation_energy_meV_per_Å2": 47.7, "exfoliation_energy_meV_per_atom": 126, "layer_band_gap_eV": 0.0, "layer_states_at_fermi_level_per_eV_per_atom": 0.73, "layer_work_function_eV": 2.57, "layer_magnetic_order": "none", "layer_thickness_between_outermost_nuclei_Å": 5.03, "layer_strain_when_freed_percent": -0.2, "layer_spacing_in_the_crystal_Å": 8.56, "shortest_contact_between_layers_Å": 4.42}, "ground_state": {"method": "r²SCAN+rVV10", "program": "dft", "energy_above_hull_meV_per_atom": 60, "magnetic_order": "none"}, "notes_on_the_results": {"notes": ["Those differ slightly, which adds to the error of any difference between the runs, and can by itself fail a check.", "The shortest contact between the crystal's layers is Ba–Ca, which may be partly a chemical bond, unlike those in the van der Waals crystals of our tests."]}, "run_times": {"this_property": ["r²SCAN+rVV10 single point (6 atoms, 1,568 k-points): 33 s on 4 vCPUs (AMD EPYC).", "r²SCAN+rVV10 single point (6 atoms, 1,568 k-points): 22 s on 16 vCPUs (AMD EPYC).", "r²SCAN+rVV10 single point, 4 runs (6 atoms, 196 k-points, cell with vacuum): from 30 s to 3.0 min (spin-polarised) on 4 vCPUs (AMD EPYC), summing to 6.8 min.", "r²SCAN+rVV10 relaxation in a fixed cell, 3 runs (6 atoms, 196 k-points, cell with vacuum): from 28 s (3 steps) to 48 s (4 steps) on 16 vCPUs (AMD EPYC), summing to 1.9 min.", "r²SCAN+rVV10 single point with band energies (6 atoms, 196 k-points, bands at 96 k-points, cell with vacuum): 15 s on 16 vCPUs (AMD EPYC).", "Together these used 70 vCPU-minutes."]}}